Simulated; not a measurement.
{"formula": "HfSnO4", "space_group": "Cmmm", "property": "infrared spectrum", "method": {"name": "r²SCAN, from the harmonic vibrations at Γ and the Born charges", "program": "dft", "known_error": "In our tests of r²SCAN on 200 measured infrared and Raman lines of 41 crystals, half of the frequencies were within 1.6% and nine in ten within 7%, soft ones worst, but no intensity was compared with a measurement."}, "notes": ["By symmetry, the optical modes are 2Ag + 2B1g + B2g + B3g, seen in Raman spectra alone; and 3B1u + 3B2u + 3B3u, seen in infrared spectra alone.", "Only a few kinds of bond are examined in naming a mode's motion, so it may also stretch others.", "The lines are at their harmonic, transverse frequencies. Stability away from Γ wasn't calculated. Intensities are areas, averaged over directions and for a mole of the formula as it's written. A relative one has the largest as 100, and is null where symmetry forbids the line. Brackets give the direction of the field that is absorbed. Only the main shares of the kinetic energy are given.", "The values leave out spin–orbit coupling.", "The remaining notes are on the crystal's structure and ground state.", "The gap in r²SCAN is typically 20 to 30% too narrow, by our tests."], "values": {"infrared_active_lines": 9, "strongest_line_cm-1": 348, "its_intensity_km_per_mol": 1997, "total_intensity_km_per_mol": 5901, "highest_polar_longitudinal_frequency_cm-1": 740, "lines": [{"frequency_cm-1": 121, "symmetry": "B1u (∥ c)", "relative_intensity": 2, "raman_active": false, "kinetic_energy": "Sn 48%, Hf 45%"}, {"frequency_cm-1": 128, "symmetry": "B1g", "relative_intensity": null, "raman_active": true, "kinetic_energy": "O 100%"}, {"frequency_cm-1": 220, "symmetry": "B3u (∥ a)", "relative_intensity": 14, "raman_active": false, "kinetic_energy": "O 50%, Hf 39%"}, {"frequency_cm-1": 228, "symmetry": "B2u (∥ b)", "relative_intensity": 33, "raman_active": false, "kinetic_energy": "O 54%, Hf 39%"}, {"frequency_cm-1": 256, "symmetry": "B2u (∥ b)", "relative_intensity": 9, "raman_active": false, "kinetic_energy": "Sn 54%, O 35%"}, {"frequency_cm-1": 283, "symmetry": "B3u (∥ a)", "relative_intensity": 23, "raman_active": false, "kinetic_energy": "Sn 54%, O 37%"}, {"frequency_cm-1": 348, "symmetry": "B1u (∥ c)", "relative_intensity": 100, "raman_active": false, "kinetic_energy": "O 84%", "motion": "stretches Hf–O"}, {"frequency_cm-1": 392, "symmetry": "B1g", "relative_intensity": null, "raman_active": true, "kinetic_energy": "O 100%"}, {"frequency_cm-1": 430, "symmetry": "B3g", "relative_intensity": null, "raman_active": true, "kinetic_energy": "O 100%", "motion": "stretches Sn–O"}, {"frequency_cm-1": 492, "symmetry": "B2g", "relative_intensity": null, "raman_active": true, "kinetic_energy": "O 100%", "motion": "stretches Hf–O"}, {"frequency_cm-1": 497, "symmetry": "B1u (∥ c)", "relative_intensity": 5, "raman_active": false, "kinetic_energy": "O 91%", "motion": "stretches Sn–O"}, {"frequency_cm-1": 518, "symmetry": "B2u (∥ b)", "relative_intensity": 57, "raman_active": false, "kinetic_energy": "O 94%", "motion": "stretches Hf–O and Sn–O"}, {"frequency_cm-1": 552, "symmetry": "B3u (∥ a)", "relative_intensity": 52, "raman_active": false, "kinetic_energy": "O 95%", "motion": "stretches Sn–O and Hf–O"}, {"frequency_cm-1": 624, "symmetry": "Ag", "relative_intensity": null, "raman_active": true, "kinetic_energy": "O 100%", "motion": "stretches Hf–O and Sn–O"}, {"frequency_cm-1": 778, "symmetry": "Ag", "relative_intensity": null, "raman_active": true, "kinetic_energy": "O 100%", "motion": "stretches Hf–O and Sn–O"}]}, "structure": {"cell": {"a": 6.779, "b": 6.831, "c": 3.201}, "sites": [["Hf", "2a", 0, 0, 0], ["Sn", "2c", 0.5, 0, 0.5], ["O", "4h", 0.1957, 0, 0.5], ["O", "4i", 0, 0.3062, 0]], "relaxed_in": "r²SCAN", "starting_structure": "a calculated one, made by putting other elements into a structure from the Materials Project or the Crystallography Open Database and relaxing it with the learned potential PET-OMat"}, "ground_state": {"method": "r²SCAN", "program": "dft", "energy_above_hull_meV_per_atom": 26, "magnetic_order": "none"}, "notes_on_the_results": {"notes": ["The Born charges, as means over directions and each element's atoms, are 5.34 for Hf, 4.46 for Sn and −2.45 for O. A line's dipole needn't follow from the mean Born charges, since their principal values run from −3.46 to −1.34 for O."]}, "run_times": {"this_property": ["r²SCAN DFPT Γ-point phonons, permittivity and Born charges with their ground state (6 atoms, 128 k-points, further k-points of its own for the field's response): 26 s on 4 vCPUs (Intel Xeon 6975P-C)."]}}